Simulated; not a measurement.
{"formula": "Sr2Pd2Sn", "space_group": "C2/c", "property": "orbital make-up of the electronic states", "method": {"name": "r²SCAN, with Löwdin's projections of the states", "program": "our DFT code", "known_error": "In our tests on 61 crystals, our DFT code and VASP agreed within 0.05 eV on a centre and 1 point on a share nine times in ten, but another choice of orbitals often changes a share by 10 to 60% of itself, and typically moves a centre by 0.1 eV, or by 0.3 for an early metal's d and 0.7 for a metal's p."}, "notes": ["Our DFT code projects the states on free atoms' orbitals, made orthogonal by Löwdin's method, and our own script averages over energy, so counts and shares are approximate.", "A shell's centre is the mean energy of the middle 80% of its filled states, over all its element's atoms, and its marks are the means around their 10% and 90% points. Its count includes its share of the bonds, so a formally empty shell has one too.", "Energies are from the Fermi level, and states are counted down to −12 eV, or −17 for Sn 5s and Sn 5p. A shell may have gaps between its marks, so its centre is a mean and needn't be a level. Weight in a distant band can pull a mark far out, and the centre too.", "Densities of states are of both spins, and are converged to about 5%, except beside narrow peaks and in dips. Those at the Fermi level are averaged over about 0.1 eV, so beside a steep edge they take in its tail.", "The rest of the states lies in shells that aren't named, such as most elements' outer s, or in no orbital, as between the atoms. Most metals' empty p shells aren't projected on, so their neighbours' counts and shares take in part of that weight.", "The empty d shell of Sr is projected on for the shares, and not for the counts.", "The d shell of Sr is wide enough to take in part of the neighbours' states, so its weight at the Fermi level can be too high.", "These states are calculated without spin–orbit coupling, which would split Sn 5p."], "structure": {"cell": {"a": 10.329, "b": 5.981, "c": 8.492, "beta": 103.04}, "sites": [["Sr", "8f", 0.1492, 0.141, 0.1481], ["Pd", "8f", 0.131, 0.367, 0.4983], ["Sn", "4e", 0, 0.6332, 0.25]], "relaxed_in": "r²SCAN", "starting_structure": "a calculated one from the Open Quantum Materials Database"}, "values": {"filled_shells": {"Pd 4d": {"electrons_per_atom": 9.5, "centre_eV": -2.94, "lower_mark_eV": -3.9, "upper_mark_eV": -2.0}, "Sn 5s": {"electrons_per_atom": 1.6, "centre_eV": -7.43, "lower_mark_eV": -8.3, "upper_mark_eV": -2.1}, "Sn 5p": {"electrons_per_atom": 3.4, "centre_eV": -2.4, "lower_mark_eV": -4.2, "upper_mark_eV": -0.4}}, "states_at_the_fermi_level_per_eV_per_atom": 0.64, "mean_states_per_eV_per_atom_in_ranges_from_the_fermi_level": {"−1.5 to 0 eV": 0.44, "−0.3 to 0 eV": 0.56, "0 to 0.3 eV": 0.64, "0 to 1.5 eV": 0.48}, "shares_at_the_fermi_level_percent": {"Sr 4d": 32, "Sn 5p": 31, "Pd 4d": 21, "Sn 5s": 1, "the rest": 15}, "states_at_the_fermi_level_per_eV_per_atom_of_its_element": {"Sr 4d": 0.51, "Pd 4d": 0.34, "Sn 5s": 0.035, "Sn 5p": 1.0}}, "ground_state": {"method": "r²SCAN", "program": "our DFT code", "energy_above_hull_meV_per_atom": 26, "magnetic_order": "none"}, "notes_on_the_results": {"notes": ["Within 1.5 eV of the Fermi level the density of states, per eV and atom and averaged over about 0.1 eV, is highest (0.69) at +0.05 eV. It stays above half of that from −0.33 to +0.62 eV. Within 1.5 eV of the Fermi level it is lowest (0.23) at −0.50 eV.", "The remaining notes are on the crystal's structure and ground state.", "The crystal lies 26 meV per atom above another structure of this formula, one from our own calculations in space group Fdd2."]}, "run_times": {"this_property": ["Our DFT code, r²SCAN single point with density of states, 2 runs (10 atoms, 245 k-points, 1,352-point k-mesh for the density of states): 46 to 53 s each on 16 vCPUs (AMD EPYC).", "Of these, the runs added for the analysis of the shells (methods run: r²SCAN) used 14 vCPU-minutes.", "Of these, the runs added for the analysis of the Fermi level (methods run: r²SCAN) used 12 vCPU-minutes.", "A calculation may also rest on runs that weren't added for it."]}}